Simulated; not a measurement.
{"material": "TaIr on AlN(0001)", "family": "contacts to nitride semiconductors", "design": {"semiconductor": "AlN", "face": "(0001)", "contact": "TaIr"}, "name": "TaIr on AlN(0001)", "semiconductor": "AlN", "semiconductor_face": "(0001)", "contact": "TaIr", "contact_structure": "relaxed from COD 1523600", "contact_space_group": "Pmma", "spin": "none, so any magnetic order is left out", "terminating_element": null, "segregated_element": null, "method": "Periodic cells of alternating semiconductor and contact, each with two interfaces and its own orientation of the contact, which takes the strain. The learned potential PET-MAD chose each cell's endings and arrangement. Our DFT code then relaxed all but the semiconductor's middle in r²SCAN (PAW, 480 eV). A barrier joins r²SCAN's Fermi level to the bulk's HSE06 band edges through the electrostatic potential in that middle, with spin–orbit coupling in the valence edge. It is the named face's, and the interface energy is the mean of that face's and the opposite one's. The interface energy is against the bulk semiconductor and the strained contact, whose strain energy is the learned potential's, at the chemical potentials given, which are in the middle of any range that is left free, and against the pure element for any added atoms. That with no reservoir has each cell at the potentials that favour it least, of those that the two crystals allow. A relaxation has settled once its forces are under 0.12 eV/Å and the next step promises under 0.03 eV, or once they are under 0.35 eV/Å and two steps have gained under 0.03 eV.", "check_against_measurements": {"summary": "This method failed its comparison with measurements on such contacts. Against published electron barriers of 13 contacts on GaN and AlN, it was 1.16 eV off (root mean square), though studies of n-type and p-type layers differ by more than that among themselves. Within one study, the difference between two contacts was 1.00 eV off, which is worse than the 0.42 eV of predicting none. AlGaN₂, BN, most compounds and interface energies are unchecked. That comparison came before the search was made to favour stoichiometric faces, and a rerun of most of its cases was still worse than predicting none. The calculated gaps of GaN and AlN are 3.15 and 5.61 eV, against a measured 3.43 (Liu et al., MRS Proceedings) and 6.02 (Physical Review B 82, 075208, 2010). So these values are this method's, and aren't known to be a real contact's.", "properties": {}}, "notes": ["with one cell, the barrier is that of the arrangement found, and another search could give a different one", "on this polar face the barrier is rough, as the potential's slope in the semiconductor's middle is followed in a straight line to the face", "every interface is clean and at 0 K; the search lets the outer 3 to 4 Å of each crystal mix, which for a reactive metal can take up most or all of the contact, as that may be only 11 Å thick", "the search is short and can miss the lowest arrangement, and the barriers have no image lowering or band bending", "the k-mesh is shifted to leave out the zone's centre, so states at a band's very edge aren't sampled; a negative barrier means that the Fermi level lies in the band, and its size is rough", "VASP supplied the band edges' small steps from the k-mesh to the true extrema, and the spin–orbit shift", "in choosing the cells, any more or less N than a stoichiometric face has was priced at whichever end of the semiconductor's range of chemical potentials favours it least", "the search could add or remove outer atoms, so the element that meets the contact needn't be the one that usually ends this face"], "electron_barrier_eV": 2.12, "hole_barrier_eV": 3.49, "hse06_band_gap_eV": 5.61, "interface_energy_J_per_m2": 2.01, "interface_energy_with_no_reservoir_J_per_m2": 2.02, "values_are": "means over the cells", "cells_without_a_result": 0, "barrier_standard_error_eV": 0.27, "barrier_standard_error_is": "from the 0.27 eV by which such a contact's cells usually scatter", "chemical_potentials_against_the_elements_eV": {"Al": -1.63, "N": -1.63, "Ta": -0.64, "Ir": -0.64}, "cells": [{"contact_face": "(100)", "contact_strains_percent": [-3.5, -6.0], "area_angstrom2": 25.1, "formula": "Al27Ir12N27Ta12", "electron_barrier_eV": 2.12, "hole_barrier_eV": 3.49, "interface_energy_J_per_m2": 2.01, "rough_electron_barrier_at_the_opposite_face_eV": 2.77, "k_mesh": [6, 6, 1], "largest_force_eV_per_angstrom": 0.107, "relaxation_settled": true, "thickest_mixed_layer_angstrom": 0.0, "contact_atoms": 24, "contact_atoms_over_3.6_angstrom_from_the_semiconductors": 16, "structure_from_the_learned_potential": {"lattice_angstrom": [[0.0, 5.38, 0.0], [-4.659, -2.69, 0.0], [0.587, -0.644, 37.622]], "species": ["Ta", "Ta", "Ir", "Ir", "Ir", "Ir", "Ta", "Ta", "N", "N", "N", "Al", "Al", "Al", "N", "N", "N", "Al", "Al", "Al", "N", "N", "N", "Al", "Al", "Al", "N", "N", "N", "Al", "Al", "Al", "N", "N", "N", "Al", "Al", "Al", "N", "N", "N", "Al", "Al", "Al", "N", "N", "N", "Al", "Al", "Al", "N", "N", "N", "Al", "Al", "Al", "N", "N", "N", "Al", "Al", "Al", "Ir", "Ta", "Ta", "Ir", "Ir", "Ir", "Ta", "Ta", "Ta", "Ta", "Ir", "Ir", "Ir", "Ir", "Ta", "Ta"], "cartesian_positions_angstrom": [[-0.886, 0.386, -15.225], [-3.207, -0.974, -15.224], [-0.785, 3.126, -14.6], [-3.145, 1.763, -14.634], [-4.301, -1.628, -12.888], [-2.001, -0.233, -12.888], [-1.917, 2.477, -12.283], [-4.254, 1.119, -12.04], [-3.165, 0.088, -10.283], [-4.609, 2.589, -10.281], [-1.549, 2.688, -10.252], [-1.596, -0.849, -9.732], [-4.636, -0.963, -9.731], [-3.09, 1.798, -9.533], [-1.565, -0.891, -7.819], [0.0, 1.778, -7.819], [-3.097, 1.797, -7.701], [-3.112, -0.02, -7.165], [-0.018, 0.003, -7.166], [-1.531, 2.701, -7.169], [-3.107, -0.009, -5.28], [-0.007, 0.001, -5.28], [-1.543, 2.694, -5.281], [0.0, 1.792, -4.668], [-1.553, 4.482, -4.668], [-3.104, 1.793, -4.684], [0.0, 1.793, -2.781], [-1.553, 4.483, -2.781], [-3.106, 1.793, -2.781], [-3.106, 0.0, -2.193], [0.0, 0.0, -2.193], [-1.553, 2.69, -2.193], [-3.106, 0.0, -0.294], [0.0, 0.0, -0.294], [-1.553, 2.69, -0.294], [0.0, 1.793, 0.294], [-1.553, 4.483, 0.294], [-3.106, 1.793, 0.294], [0.0, 1.793, 2.193], [-1.553, 4.483, 2.193], [-3.106, 1.793, 2.193], [-3.106, 0.0, 2.781], [0.0, 0.0, 2.781], [-1.553, 2.69, 2.781], [-3.103, 0.0, 4.698], [-0.002, 0.0, 4.681], [-1.553, 2.694, 4.697], [-0.0, 1.787, 5.253], [-1.545, 4.488, 5.273], [-3.112, 1.799, 5.254], [-3.121, 1.803, 7.164], [-0.001, 1.775, 7.162], [-1.537, 4.492, 7.216], [-3.128, 0.011, 7.708], [-1.554, 2.667, 7.714], [-4.636, 2.704, 7.778], [-3.136, 0.011, 9.596], [-1.555, 2.661, 9.61], [-4.637, 2.702, 9.806], [-1.594, -0.911, 10.047], [-3.011, 1.734, 10.346], [-4.656, -0.79, 10.373], [-2.499, 1.167, 12.94], [-4.844, 2.51, 12.407], [-2.481, 3.839, 12.627], [-4.815, -0.186, 12.944], [-1.314, 4.533, 14.82], [-3.672, 3.168, 14.85], [-1.388, 1.804, 15.427], [-3.709, 0.446, 15.434], [0.383, 5.505, 17.384], [-1.947, 4.16, 17.376], [-2.01, 1.435, 17.993], [0.315, 2.781, 17.996], [-3.182, -1.925, 19.826], [-0.848, -0.59, 19.824], [-3.115, 0.794, 20.452], [-0.788, 2.136, 20.477]]}, "structure_relaxed_in_r2scan": {"lattice_angstrom": [[0.0, 5.38, 0.0], [-4.659, -2.69, 0.0], [1.178, -0.228, 37.582]], "species": ["Ta", "Ta", "Ir", "Ir", "Ir", "Ir", "Ta", "Ta", "N", "N", "N", "Al", "Al", "Al", "N", "N", "N", "Al", "Al", "Al", "N", "N", "N", "Al", "Al", "Al", "N", "N", "N", "Al", "Al", "Al", "N", "N", "N", "Al", "Al", "Al", "N", "N", "N", "Al", "Al", "Al", "N", "N", "N", "Al", "Al", "Al", "N", "N", "N", "Al", "Al", "Al", "N", "N", "N", "Al", "Al", "Al", "Ir", "Ta", "Ta", "Ir", "Ir", "Ir", "Ta", "Ta", "Ta", "Ta", "Ir", "Ir", "Ir", "Ir", "Ta", "Ta"], "cartesian_positions_angstrom": [[-0.664, 0.56, -15.261], [-2.954, -0.847, -15.258], [-0.708, 3.184, -14.656], [-3.086, 1.805, -14.674], [-4.186, -1.572, -12.929], [-1.902, -0.146, -12.928], [-1.844, 2.525, -12.361], [-4.178, 1.179, -11.981], [-3.163, 0.097, -10.23], [-4.604, 2.591, -10.229], [-1.542, 2.696, -10.257], [-1.592, -0.854, -9.725], [-4.641, -0.952, -9.727], [-3.056, 1.822, -9.527], [-1.565, -0.895, -7.787], [-0.005, 1.782, -7.788], [-3.092, 1.801, -7.675], [-3.112, -0.017, -7.174], [-0.018, 0.003, -7.175], [-1.53, 2.703, -7.163], [-3.108, -0.007, -5.269], [-0.008, 0.002, -5.269], [-1.544, 2.695, -5.263], [0.001, 1.792, -4.678], [-1.554, 4.484, -4.678], [-3.106, 1.793, -4.694], [0.0, 1.793, -2.781], [-1.553, 4.483, -2.781], [-3.106, 1.793, -2.781], [-3.106, 0.0, -2.193], [0.0, 0.0, -2.193], [-1.553, 2.69, -2.193], [-3.106, 0.0, -0.294], [0.0, 0.0, -0.294], [-1.553, 2.69, -0.294], [0.0, 1.793, 0.294], [-1.553, 4.483, 0.294], [-3.106, 1.793, 0.294], [0.0, 1.793, 2.193], [-1.553, 4.483, 2.193], [-3.106, 1.793, 2.193], [-3.106, 0.0, 2.781], [0.0, 0.0, 2.781], [-1.553, 2.69, 2.781], [-3.103, -0.002, 4.69], [-0.003, -0.002, 4.67], [-1.553, 2.692, 4.69], [-0.0, 1.781, 5.262], [-1.544, 4.488, 5.28], [-3.116, 1.798, 5.263], [-3.128, 1.806, 7.159], [0.0, 1.766, 7.157], [-1.536, 4.493, 7.198], [-3.127, 0.01, 7.721], [-1.552, 2.666, 7.721], [-4.643, 2.699, 7.83], [-3.136, 0.021, 9.583], [-1.545, 2.652, 9.582], [-4.646, 2.696, 9.85], [-1.622, -0.937, 10.096], [-2.981, 1.731, 10.374], [-4.65, -0.76, 10.38], [-2.568, 1.213, 12.949], [-4.913, 2.544, 12.347], [-2.535, 3.887, 12.659], [-4.871, -0.163, 12.971], [-1.381, 4.572, 14.842], [-3.758, 3.211, 14.87], [-1.496, 1.848, 15.463], [-3.802, 0.466, 15.488], [0.148, 5.459, 17.366], [-2.179, 4.119, 17.353], [-2.255, 1.381, 17.984], [0.068, 2.728, 17.98], [-3.382, -1.954, 19.794], [-1.05, -0.613, 19.79], [-3.448, 0.694, 20.411], [-1.122, 2.038, 20.439]]}}], "run_times": ["structure search with the learned potential PET-MAD (78 atoms): 928 s on 16 vCPUs (AMD EPYC).", "r²SCAN relaxation in our DFT code (78 atoms): 425 s on 16 vCPUs (Intel Xeon).", "r²SCAN single point in our DFT code (78 atoms): 181 s on 16 vCPUs (Intel Xeon)."]}